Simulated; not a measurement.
{"formula": "Sc6C2S", "space_group": "P-31m", "property": "magnetic moments under pressure", "method": {"name": "r²SCAN, from cells of slightly less and more volume with the shape and atoms relaxed, at 0 K", "program": "dft", "known_error": "In our tests of r²SCAN on three strongly magnetic metals, the net moment's fall with pressure was within 12% of the measured one in two of them, but three times too small in YFe₂, and in 29 crystals whose d ln m/d ln V was 1 or more, another meta-GGA found no magnetic order in half, and typically differed by a factor of two in the rest."}, "caution": "The crystal's structure or ground state is in some doubt; see the notes after the results.", "structure": {"cell": {"a": 5.929, "c": 5.611}, "sites": [["Sc", "6k", 0.3644, 0, 0.2314], ["C", "2c", "1/3", "2/3", 0], ["S", "1a", 0, 0, 0]], "relaxed_in": "r²SCAN", "starting_structure": "a calculated one from the Alexandria database"}, "values": {"log_moment_slope_with_log_volume": 0.06, "hydrostatic_bulk_modulus_GPa": 78.3}, "ground_state": {"method": "r²SCAN", "program": "dft", "energy_above_hull_meV_per_atom": 50, "magnetic_order": "antiferromagnetic"}, "notes_on_the_results": {"notes": ["With 2% less and more volume (steps of 0.02 in ln V), and the shape and atoms relaxed, in the same magnetic order, the pressure changes by +1.63 and −1.50 GPa, which is a bulk modulus of 78.3 GPa. Each 1% of volume changes a by 0.29% and c by 0.41%.", "The integral of the spin density's size, which is 0.29 μB per atom, changes by −0.10% when squeezed and by +0.16% when stretched, so d ln m/d ln V is 0.06.", "The remaining notes are on the crystal's structure and ground state.", "Only some starts reach its moments, and DFT often gives such a metal moments that the real one lacks, so this one's may not be real."]}, "run_times": {"this_property": ["r²SCAN relaxation in a fixed cell, 5 runs (9 atoms, 9×9×9 k-mesh, spin-polarised): from 17 s (2 steps) to 49 s (3 steps) on 16 vCPUs, summing to 2.6 min."]}}